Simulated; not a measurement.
{"formula": "C6H6B2O4F2", "space_group": "P-1", "property": "electric field gradients and quadrupole couplings", "method": {"name": "r²SCAN+rVV10", "program": "dft", "known_error": "In our tests on 74 crystals, 83 quadrupole couplings of various elements lay typically 10% from the measured ones, and within 25% four times in five, though small ones can be far off."}, "notes": ["The gradients are for atoms at rest. Vzz is the tensor's principal value of largest size. A coupling is the size of eQVzz/h, for the isotope's tabulated quadrupole moment Q (Stone, IAEA, INDC(NDS)-0833, 2021). A site's number counts its element's sites in the structure's order.", "Our tests had no ²H. Where water or a CH₃, NH₃ or NH₄ group turns, a measured coupling is an average, and can be far smaller.", "The remaining notes are on the crystal's structure and ground state.", "In a crystal of molecules, the gap in r²SCAN+rVV10 was typically 35 to 45% narrower than by G₀W₀ in our tests."], "caution": "Some of these results are doubtful; see the notes after them.", "values": {"sites": {"C1": {"Vzz_1e21_V_per_m2": 2.98, "asymmetry": 0.61}, "C2": {"Vzz_1e21_V_per_m2": -4.39, "asymmetry": 0.9}, "C3": {"Vzz_1e21_V_per_m2": 2.56, "asymmetry": 0.11}, "H1": {"Vzz_1e21_V_per_m2": 3.35, "asymmetry": 0.09, "isotope": "2H", "quadrupole_coupling_size_MHz": 0.231, "highest_NQR_line_MHz": 0.179}, "H2": {"Vzz_1e21_V_per_m2": 3.77, "asymmetry": 0.09, "isotope": "2H", "quadrupole_coupling_size_MHz": 0.26, "highest_NQR_line_MHz": 0.201}, "H3": {"Vzz_1e21_V_per_m2": 2.86, "asymmetry": 0.05, "isotope": "2H", "quadrupole_coupling_size_MHz": 0.198, "highest_NQR_line_MHz": 0.151}, "B": {"Vzz_1e21_V_per_m2": 3.0, "asymmetry": 0.31, "Vzz_axis": "at 89° to its shortest bond (to O)", "isotope": "11B", "quadrupole_coupling_size_MHz": 2.94, "highest_NQR_line_MHz": 1.49}, "O1": {"Vzz_1e21_V_per_m2": 10.7, "asymmetry": 0.43, "isotope": "17O", "quadrupole_coupling_size_MHz": 6.61, "highest_NQR_line_MHz": 1.92}, "O2": {"Vzz_1e21_V_per_m2": 10.1, "asymmetry": 0.27, "isotope": "17O", "quadrupole_coupling_size_MHz": 6.24, "highest_NQR_line_MHz": 1.84}, "F": {"Vzz_1e21_V_per_m2": 27.1, "asymmetry": 0.16}}}, "structure": {"cell": {"a": 4.922, "b": 5.106, "c": 7.377, "alpha": 72.89, "beta": 85.21, "gamma": 87.7}, "sites": [["C", "2i", 0.0114, 0.1354, 0.1437], ["C", "2i", 0.1925, 0.0468, 0.8539], ["C", "2i", 0.2086, 0.1804, 0.9902], ["H", "2i", 0.2451, 0.5095, 0.4034], ["H", "2i", 0.3678, 0.7355, 0.6122], ["H", "2i", 0.3752, 0.3191, 0.9764], ["B", "2i", 0.0265, 0.2867, 0.2992], ["O", "2i", 0.1928, 0.6878, 0.5794], ["O", "2i", 0.2664, 0.4005, 0.3131], ["F", "2i", 0.3893, 0.0988, 0.7084]], "relaxed_in": "r²SCAN+rVV10", "starting_structure": "a measured one from the Crystallography Open Database"}, "ground_state": {"method": "r²SCAN+rVV10", "program": "dft", "energy_above_hull_meV_per_atom": 270, "magnetic_order": "none"}, "notes_on_the_results": {"notes": ["By Löwdin's projections, B's p orbital along the axis of Vzz holds 0.48 electrons, and the two across it 0.65 each on average. These counts move charge from anions to cations, so they compare only between sites with like neighbours, and to about 0.03 electron. In our tests an imbalance of under 0.2 electron followed the gradient poorly.", "Where the asymmetry is near 1, Vzz's sign and axis say little.", "The remaining notes are on the crystal's structure and ground state.", "Its volume ends 5% smaller than in the measured structure from which it began. The calculation leaves out thermal and zero-point expansion."]}, "run_times": {"this_property": ["r²SCAN+rVV10 single point with electric field gradients (20 atoms, 240 k-points): 9 s on 16 vCPUs (AMD EPYC).", "r²SCAN+rVV10 single point (20 atoms, 240 k-points): 14 s on 16 vCPUs (AMD EPYC).", "Together these used 6.1 vCPU-minutes."]}}